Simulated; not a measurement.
{"formula": "Na2LiNpBr6", "space_group": "R3", "property": "magnetic ground state among collinear orders", "method": {"name": "r²SCAN+U (U = 1 eV on Np)", "program": "dft", "known_error": "Our tests don't give its error for the magnetic order of a compound of Np or Pu, and it can choose the wrong order, or give one to a crystal that really has none."}, "notes": ["The moments are spins alone, and a site's is that within a sphere whose radius is about 0.4 of its atom's shortest bond.", "The values with spin–orbit coupling rest on a further run, with no atom moved and the spins started along c. All the others leave it out. A small change in an actinide's spin doesn't show that the coupling matters little.", "The moments on neptunium are the spins alone, without the orbital moment, which opposes the spin and is usually as large or larger. The real moments on neptunium, and their order, may be quite different, or they may vanish."], "caution": "Some of these results are doubtful; see the notes after them.", "structure": {"cell": {"a": 7.277, "c": 19.861}, "sites": [["Na", "3a", 0, 0, 0], ["Na", "3a", 0, 0, 0.4971], ["Li", "3a", 0, 0, 0.2002], ["Np", "3a", 0, 0, 0.6926], ["Br", "9b", 0.0318, 0.6881, 0.2661], ["Br", "9b", 0.0403, 0.3531, 0.7706]], "relaxed_in": "r²SCAN+U (U = 1 eV on Np)", "starting_structure": "a calculated one from the Alexandria database"}, "values": {"magnetic_order": "ferromagnetic", "kind_of_order_is_decided_in_this_method": false, "net_moment_μB_per_formula_unit": 4.0, "magnetisation_T": 0.15, "site_moments_μB": {"Np": 3.77}, "with_spin_orbit": {"sizes_of_spin_moments_μB": {"Np": 3.64}, "net_spin_moment_μB_per_formula_unit": 3.88}, "without_it_on_the_same_k_points": {"sizes_of_spin_moments_μB": {"Np": 3.77}, "net_spin_moment_μB_per_formula_unit": 4.0}, "list_of_orders": [{"order": "parallel spins", "energy_meV_per_magnetic_atom": 0}, {"order": "spins opposed in 2/3 of the Np–Np pairs at 7.28 Å and 1/3 at 7.84 Å", "energy_meV_per_magnetic_atom": 0.1}, {"order": "spins opposed in 2/3 of the Np–Np pairs at 7.28 Å and 2/3 at 7.84 Å", "energy_meV_per_magnetic_atom": 0.1}, {"order": "spins opposed in none of the Np–Np pairs at 7.28 Å and all at 7.84 Å", "energy_meV_per_magnetic_atom": 0.1}]}, "ground_state": {"method": "r²SCAN+U", "program": "dft", "energy_above_hull_meV_per_atom": 32}, "notes_on_the_results": {"notes": ["By their coarse meshes of k-points, the list's energies can be several meV off.", "The magnetic order is undecided, since the lowest states are too close to rank with confidence. One of them has opposed spins and no net moment, and the values are for another. The spins lie 7.3 Å or more apart and hardly couple, so they would be paramagnetic at all but the lowest temperatures.", "This is the lowest state found from four collinear starts. The list's distances and energies, per Np, are from rougher runs with fewer k-points, on the structure relaxed from parallel spins. With the full k-points, and relaxed only where that promised a gain, the best other state lies 0.1 meV per Np higher. In the rougher runs, an opposed order at +0.1 meV per Np has a gap in r²SCAN+U that is 0.08 eV wider than parallel spins'.", "The electrons with a U may settle in several states, and this is the lowest that a search found in this cell."]}}